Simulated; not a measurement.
{"property": "migration barrier, by several methods", "host": "HfSiO4", "host_structure": "zircon-type", "defect": "interstitial Au", "charge": 1, "unpaired_electrons": 0, "definition": "The highest point of the lowest path that was found on which the guest can travel without end in at least one direction, counted from the defect's lowest form (a form is a relaxed local minimum), at a fixed charge and spin. As for diffusion in equilibrium, the path needn't pass through that form, though a guest that starts there has to get out of it first. The guest may take a host atom's site while that atom stays beside it (within 3.3 Å for the lowest form, unless the path has a lower one, and about 4.7 Å on the way, or 0.3 Å more in the larger cell). It leaves out the energy to form the defect, and any trapping at others. That path is r²SCAN's, for travel along [0 0 1]. A rough first look in r²SCAN tried the charges +3, +1 and −1. This one was taken as the lowest of those over part of the gap. It needn't be the stable one at a given Fermi level.", "in_every_method": "The structures are r²SCAN's, in fixed supercells on the host's r²SCAN lattice, and the other methods' values are at those. A method shares the doubts of those that it builds on. There is no zero-point, thermal or spin–orbit term, and the two functionals have no added dispersion term. The values are for supercells with no spin polarisation, and a state with opposite moments on two parts of the defect can be lower. A charged cell has a uniform background, and no correction, which would nearly cancel in a barrier.", "check_against_measurements": "The only measured barriers of interstitials in oxides were of H, Li and He in TiO₂, SnO₂ and In₂O₃. The methods agreed far better with each other than with those. The search can miss a lower form or path, which no later method would mend, and a measured barrier can include trapping or be along a harder direction.", "methods": [{"method": "r²SCAN", "program": "dft", "how": "Plane-wave PAW DFT, on the host's r²SCAN lattice, with the supercell fixed and all atoms free. Forms were relaxed from many starts and joined by climbing-image elastic bands, in r²SCAN at 420 eV, in 96 sites with one mean-value k-point. The search then went on from its low forms and hops in 324 sites with the Γ point. In all it took 62 relaxations and 34 bands in r²SCAN. r²SCAN's barrier is from single points on the deciding structures, at 520 eV with one mean-value k-point. Those runs were made earlier, and aren't among the times below.", "known_error": "It missed 5 measured barriers in oxides by 0.42 eV on average (at worst 1.16 too low).", "barrier_eV": 0.19}, {"method": "HSE06", "program": "dft", "how": "r²SCAN's value, plus the change from r²SCAN to HSE06 in self-consistent single points, in 96 sites at 520 eV with one mean-value k-point.", "known_error": "It missed 5 measured barriers in oxides by 0.44 eV on average (at worst 1.17 too low).", "barrier_eV": 0.15}, {"method": "RPA+ on r²SCAN's orbitals", "program": "dft", "how": "r²SCAN's value, plus the change from r²SCAN to exact exchange with random-phase correlation and a local short-range correction, evaluated once on r²SCAN's orbitals. That is for the whole cell of 96 sites at 500 eV, without the cores' correlation, at the one k-point (½, ½, 0).", "known_error": "It missed 5 measured barriers in oxides by 0.47 eV on average (at worst 1.16 too low). Another k-point moved its change by up to 0.24 eV in a test with a small gap, and by 0.03 or less in four others.", "barrier_eV": 0.09, "each_run_with_its_scf": ["32.9 minutes on 32 vCPUs, with 29 GiB", "36.1 minutes on 32 vCPUs, with 29 GiB"]}, {"method": "RPA+ on HSE06's orbitals", "program": "dft", "how": "HSE06's value, plus the change from HSE06 to exact exchange with random-phase correlation and a local short-range correction, evaluated once on HSE06's orbitals. That is for the whole cell of 96 sites at 500 eV, without the cores' correlation, at the one k-point (½, ½, 0).", "known_error": "It missed 5 measured barriers in oxides by 0.47 eV on average (at worst 1.16 too low). Other k-points moved its change by up to 0.05 eV in five hops in Si and Ge.", "barrier_eV": 0.12, "each_run_with_its_scf": ["44.9 minutes on 32 vCPUs, with 43 GiB", "40.7 minutes on 32 vCPUs, with 43 GiB"]}, {"method": "CCSD(T) embedded in RPA+", "program": "dft", "how": "The value in RPA+ on HSE06's orbitals, plus the change when coupled cluster with singles, doubles and perturbative triples replaces it for 58 electrons on and around 1 Au, 5 O and 2 Si, in the same cell and at the same k-point. It keeps about 8 to 11 virtual natural orbitals for each occupied one, with an MP2 correction for more. The rest of the crystal stays in RPA+.", "known_error": "It missed 5 measured barriers in oxides by 0.46 eV on average (at worst 1.13 too low). A larger region or more virtual orbitals moved it by up to 0.03 eV in five simple closed-shell hops.", "barrier_eV": 0.12, "each_run_with_its_scf_and_rpa": ["88.2 minutes on 32 vCPUs, with 43 GiB", "79.9 minutes on 32 vCPUs, with 43 GiB"]}], "warnings_in_those_runs": {"correlation_precision": "With these settings, the correlated method runs partly below double precision."}, "structures": {"about": "r²SCAN's places in the smaller cell, in Å, of the atoms near the change, at the minimum and then at the saddle, where like atoms are paired by nearness. The saddle needn't lie beside the minimum, so the arrows needn't show a single hop, and an atom's periodic image may be nearer to the guest than the place that is shown. A star marks CCSD(T)'s region.", "unit_cell_ang": [[6.582, 0.0, 0.0], [0.0, 6.582, 0.0], [0.0, 0.0, 5.971]], "supercell_ang": [[-6.582, 6.582, 5.971], [6.582, -6.582, 5.971], [6.582, 6.582, -5.971]], "atoms": ["Au* 0.00 0.00 0.00 → 0.14 0.08 -0.74", "O* -0.27 -2.00 -0.23 → -0.20 -1.99 -0.24", "O* -0.26 2.00 0.24 → -0.34 1.99 0.34", "O* 2.10 0.44 -1.18 → 2.22 0.43 -1.23", "O* -1.64 0.53 -1.89 → -1.76 0.57 -1.82", "O* 2.11 -0.41 1.19 → 1.94 -0.42 1.16", "Si* -1.58 1.77 -0.81 → -1.62 1.84 -0.74", "Si* -1.58 -1.75 0.82 → -1.46 -1.70 0.78", "O -1.64 -0.50 1.90 → -1.40 -0.41 1.77", "Hf 2.02 -1.72 -0.76 → 2.02 -1.79 -0.74", "O 0.65 -1.59 -2.59 → 0.64 -1.71 -2.64", "Hf 2.02 1.74 0.77 → 1.93 1.71 0.80", "Si 1.91 1.66 -2.24 → 1.93 1.69 -2.26", "Hf -1.47 -1.65 -2.27 → -1.49 -1.71 -2.28", "O 0.63 1.64 -3.24 → 0.64 1.62 -3.25", "O 0.65 1.62 2.60 → 0.65 1.64 2.63", "O -2.68 -1.67 -0.35 → -2.63 -1.65 -0.34", "O -2.68 1.69 0.37 → -2.74 1.75 0.39", "Hf -1.47 1.68 2.29 → -1.46 1.69 2.27", "O 1.91 2.87 -1.15 → 1.88 2.86 -1.14"]}, "run_times": ["r²SCAN single point, in the DFT code, 2 runs (97 atoms): 11 to 12 s each on 16 vCPUs (AMD EPYC).", "HSE06 single point, in the DFT code, 2 runs (97 atoms): 66 s each on 16 vCPUs (AMD EPYC).", "RPA+ single point on r²SCAN's orbitals, in the DFT code, 2 runs (97 atoms): 1,977 to 2,167 s each on 32 vCPUs (AMD EPYC).", "RPA+ single point on HSE06's orbitals, in the DFT code, 2 runs (97 atoms): 2,442 to 2,696 s each on 32 vCPUs (AMD EPYC).", "CCSD(T) within RPA+ single point on HSE06's orbitals, in the DFT code, 2 runs (97 atoms): 4,793 to 5,294 s each on 32 vCPUs (AMD EPYC)."]}